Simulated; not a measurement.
{"formula": "Ta2Nb5Ir", "space_group": "I4/mmm", "property": "electric field gradients and quadrupole couplings", "method": {"name": "r²SCAN", "program": "dft", "known_error": "These runs use's own PAW data, which differ from the ground state's."}, "notes": ["The gradients are for atoms at rest. Vzz is the tensor's principal value of largest size. A coupling is the size of eQVzz/h, for the isotope's tabulated quadrupole moment Q (Stone, IAEA, INDC(NDS)-0833, 2021). A site's number counts its element's sites in the structure's order.", "Spin–orbit coupling is left out, which can move the gradients at and beside Ta and Ir. In our tests it moved some heavy elements' by next to nothing, and Bi's in Bi₂Se₃ by over half."], "caution": "Some of these results are doubtful; see the notes after them.", "structure": {"cell": {"a": 4.595, "c": 13.155}, "sites": [["Ta", "4e", 0, 0, 0.2468], ["Nb", "2a", 0, 0, 0], ["Nb", "8g", 0, 0.5, 0.1228], ["Ir", "2b", 0, 0, 0.5]], "relaxed_in": "r²SCAN", "starting_structure": "a calculated one from the Alexandria database"}, "values": {"sites": {"Ta": {"Vzz_1e21_V_per_m2": 13.4, "asymmetry": 0.0, "isotope": "181Ta", "quadrupole_coupling_size_MHz": 1025, "highest_NQR_line_MHz": 220}, "Nb1": {"Vzz_1e21_V_per_m2": -8.8, "asymmetry": 0.0, "isotope": "93Nb", "quadrupole_coupling_size_MHz": 68.1, "highest_NQR_line_MHz": 11.3}, "Nb2": {"Vzz_1e21_V_per_m2": -1.92, "asymmetry": 0.88, "isotope": "93Nb", "quadrupole_coupling_size_MHz": 14.9, "highest_NQR_line_MHz": 2.32}, "Ir": {"Vzz_1e21_V_per_m2": 9.0, "asymmetry": 0.0, "Vzz_axis": "along c", "isotope": "191Ir", "quadrupole_coupling_size_MHz": 178, "highest_NQR_line_MHz": 88.8}}}, "ground_state": {"method": "r²SCAN", "program": "dft", "energy_above_hull_meV_per_atom": 21, "magnetic_order": "none"}, "notes_on_the_results": {"notes": ["By Löwdin's projections in the DFT code, Ir's d orbitals hold 7.79 electrons, and dxy + dx²−y² − (dxz + dyz)/2 − dz² is +0.05, with z along the axis of Vzz. These counts move charge from anions to cations, so they compare only between sites with like neighbours, and to about 0.03 electron. A positive imbalance makes Vzz more positive, but uneven p orbitals, which aren't counted, often outweigh it.", "The gradient at Ir is less sure than the known error says.", "At Ta, Nb1 and Nb2, a coarser mesh of k-points may change the gradient by up to a quarter, or by 0.04 × 10²¹ V/m² where it is small.", "Where the asymmetry is near 1, Vzz's sign and axis say little."]}, "run_times": {"this_property": ["r²SCAN single point with electric field gradients (8 atoms, 3,087 k-points): 2.4 min on 4 vCPUs (Intel Xeon).", "r²SCAN single point with electric field gradients on a coarser k-mesh as a check (8 atoms, 1,600 k-points): 1.9 min on 4 vCPUs (Intel Xeon).", "r²SCAN single point (8 atoms, 800 k-points): 18 s on 4 vCPUs (AMD EPYC).", "Together these used 18 vCPU-minutes."]}}